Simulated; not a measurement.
{"formula": "Sc2HfCo", "space_group": "Cmcm", "property": "electric field gradients and quadrupole couplings", "method": {"name": "r²SCAN", "program": "dft", "known_error": "In our tests on 74 crystals, none a known magnet or with a U, 83 quadrupole couplings lay typically 10% from the measured ones, but small ones can be far off, and in four salts with nearly degenerate d orbitals Fe's Mössbauer splittings were mostly 1.6 to 3 times too large."}, "notes": ["The gradients are for atoms at rest. Vzz is the tensor's principal value of largest size. A coupling is the size of eQVzz/h, for the isotope's tabulated quadrupole moment Q (Stone, IAEA, INDC(NDS)-0833, 2021).", "Spin–orbit coupling is left out, which can move the gradients at and beside Hf. In our tests it moved some heavy elements' by next to nothing, and Bi's in Bi₂Se₃ by over half.", "The gradients are those of the magnetic state, whose order, uneven filling of the orbitals or slight distortion can give a site a gradient or an asymmetry that the structure's symmetry forbids. Where it makes a site's atoms differ, the largest is given. An NQR line leaves out the hyperfine field of that order, which would split it.", "The remaining notes are on the crystal's structure and ground state.", "r²SCAN puts the magnetic metals Cr, Fe and Co too low in energy beside many of their compounds, so one that has been made can seem unstable, most of all where that element is among its competing phases."], "caution": "Some of these results are doubtful; see the notes after them.", "values": {"sites": {"Sc": {"Vzz_1e21_V_per_m2": -2.55, "asymmetry": 0.04, "Vzz_axis": "at 44° to its shortest bond (to Co)", "isotope": "45Sc", "quadrupole_coupling_size_MHz": 13.6, "highest_NQR_line_MHz": 2.91}, "Hf": {"Vzz_1e21_V_per_m2": -14.6, "asymmetry": 0.53, "isotope": "177Hf", "quadrupole_coupling_size_MHz": 1192, "highest_NQR_line_MHz": 248}, "Co": {"Vzz_1e21_V_per_m2": 8.11, "asymmetry": 0.92, "isotope": "59Co", "quadrupole_coupling_size_MHz": 82.4, "highest_NQR_line_MHz": 16.0}}}, "structure": {"cell": {"a": 3.265, "b": 10.971, "c": 8.86}, "sites": [["Sc", "8f", 0, 0.1367, 0.0693], ["Hf", "4c", 0, 0.4269, 0.25], ["Co", "4c", 0, 0.7544, 0.25]], "relaxed_in": "r²SCAN", "starting_structure": "a calculated one from the Alexandria database"}, "ground_state": {"method": "r²SCAN", "program": "dft", "energy_above_hull_meV_per_atom": 90, "magnetic_order": "antiferromagnetic", "kind_of_order_is_decided_in_this_method": false}, "notes_on_the_results": {"notes": ["Among the atoms of Sc, Vzz lies along 2 different directions.", "At Hf and Co, a coarser mesh of k-points may change the gradient by up to a quarter, or by 0.04 × 10²¹ V/m² where it is small.", "Where the asymmetry is near 1, Vzz's sign and axis say little.", "The remaining notes are on the crystal's structure and ground state.", "The magnetic order is undecided, since the lowest states are too close to rank with confidence. DFT often gives a metal weak moments that the real one lacks, so this one's may not be real."]}, "run_times": {"this_property": ["r²SCAN single point with electric field gradients, 2 runs (16 atoms, spin-polarised): 93 s (264 k-points) and 2.8 min (560 k-points) on 16 vCPUs (AMD EPYC)."]}}